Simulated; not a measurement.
{"title": "SiCl₂ leaving (*Si)₂(*SiCl)SiCl, with its neighbour's Cl, on Si(100)-(2×1), with one Cl on each dimer atom (strained by -2%)", "sort": "elimination of a divalent product", "process": "chemical etching, by neutral molecules or atoms in a vacuum, with no ions, light or solvent", "equation": "(*Si)₂(*SiCl)SiCl → the surface without it + SiCl₂(g)", "notation": "A star marks an atom that is bound to the rest of the solid, a dot a dangling bond, and (g) one molecule or atom in the gas.", "surface": "Si(100)-(2×1), with one Cl on each dimer atom. The slab was compressed by 2% along both directions of its plane, and its held atoms kept their heights.", "series": [{"series": "A surface atom takes its neighbour's end group and leaves with two (the surface: Si(100)-(2×1), with one Cl on each dimer atom; the site: 1; the atom's end groups: Cl; the atom's bonds to the solid: 3; the group that moves: Cl)", "what_changes": "the strain, in %", "here": "-2"}, {"series": "A surface atom takes its neighbour's end group and leaves with two (the surface: Si(100)-(2×1), with one X on each dimer atom; the site: 1; the atom's end groups: X; the atom's bonds to the solid: 3; the strain, in %: -2; the group that moves: X)", "what_changes": "the halogen X", "here": "Cl"}], "method": {"slab": "The slab was cut from the bulk crystal, with 7 atomic layers and an H-capped back. The lowest 2 layers and their H are held. For this record DFT relaxed all but the 32 held atoms of the slab's 80 (Si₅₆H₁₆Cl₈), in a periodic cell of 10.65 by 10.65 Å at 90° (1.14 nm²) that is 27.5 Å high. The cell's sides and the held atoms' places were set beforehand, with our DFT code, another plane-wave PAW code.", "dft": "Plane-wave PAW DFT in VASP 6.6.1, with a cutoff of 500 eV, a 2×2 mesh of k-points shifted from Γ by 0.5 and 0.5 of a step, Gaussian smearing of 0.01 eV and a dipole correction. Each gas is one molecule in a box, at the same cutoff. The PAW datasets are VASP's Cl_h, H_GW and Si, whose projectors are applied in real space on slabs. Structures were converged on r²SCAN+rVV10's own forces, to 0.03 eV/Å unless a doubt says otherwise, by our optimiser, in which a learned potential only chooses the next point. Each energy is then a single point from a fresh start, with its total moment held at a whole number. Where a closed shell on a slab had orbitals that polarise easily, or a narrow gap, a start with opposed moments was tried too, and a triplet if that won, if the gap was narrow or, in r²SCAN+rVV10, if one atom had filled and empty levels close together. A molecule with a small gap was tried at other total moments. Other methods began from r²SCAN+rVV10's moments, and on a slab kept an open shell's total. The lowest state is given, and that search can miss a lower one. The values in HSE06-D3(BJ), rev-vdW-DF2 and RPBE are such single points on r²SCAN+rVV10's structures, and not those methods' own minima or saddles. RPBE has no dispersion term, so can put a state that dispersion binds, as it does a large adsorbed molecule, far too high. Short launches in RPBE start each run, seed its spins, and print the charges of r²SCAN+rVV10's orbitals, which they then hold still. Their energies and forces, of which VASP can warn, aren't used. HSE06's exact exchange is on VASP's coarser grid (PRECFOCK = Fast), which by an estimate puts about 1% of such cases off by 0.02 to 0.05 eV, or over 10% of a small value.", "search": "Paths were searched with the potential PET-MAD (PET-MAD-S 1.6, learned from r²SCAN without spin), with D3(BJ) added. From 3 choices of reacting atoms it relaxed 95 poses with the bonds half made, tried to climb from 12 of them to saddles, and drove the bonds from 10 other starts, and found 5 paths, repeats included. The choices were of these sorts: directly; with the two other neighbours drawn together; with the giver drawn towards the vacancy. 6 of the lowest paths were then tried in DFT. The record gives the lowest, preferring those without side reactions. Each saddle has a negative curvature in DFT, and was followed down on both sides. A lower path, or another reaction altogether, may exist. Beside those counts, a second search from 28 new starts, with another learned potential, offered DFT two further paths. The lowest product was also sought by a second search, from new starts.", "zero_point_terms": "They are harmonic, from the vibrations of 14 atoms at and around the reacting bonds, with all the others held. DFT's are from central differences of 0.03 Å, which soften the turning of an X–H, so that a free H₂'s or HF's reads up to about 200i cm⁻¹. "}, "known_errors": ["Against seven measured activation energies of eliminations from silanes, halodisilanes and germanes in the gas, r²SCAN+rVV10 with zero-point terms was off by 0.18 eV on average (8%), and missed our mark on the changes between like reactions (0.28 eV off, or about 100% of their mean size). On those molecules ωB97M-V (7%) and CCSD(T) (5%) met our marks. Taking SiF₂, SiCl₂, GeCl₂ or GeBr₂ out of a whole dimer on a perfect (100) terrace needed about twice the energy that their measured desorption temperatures imply (2.1 eV or 93% more, for an assumed prefactor of 10¹⁴ per second), which missed our mark, so a real face probably loses them by another route. These checks, and any counts of repeated searches, are from calculations in our DFT code, another code. The quickest 26 of 28 steps that were searched afresh in both codes had the same sort of outcome, though in one a search found only a part of the path. Their r²SCAN+rVV10 barriers and other energies differed by a mean 0.018 eV (under 2%), and by at most 0.05 eV but for two reaction energies (0.13 and 0.28 eV), whose searches probably found different products. The other 2 weren't compared.", "In a random 44 steps with a whole barrier, a harder search from another seed moved that by a mean 0.04 eV (3%), and lowered no highest saddle by over 0.05 eV, but in two it found only a barrier 0.3 or 0.5 eV (5 or 48%) higher. Of eight with a partial or stray path, it lowered one by 1.05 eV (75% of those barriers' mean). Of 11 with no barrier, it gave a saddle in one. ", "Energies are electronic ones, extrapolated to no smearing, with no zero-point, thermal or entropy terms and no spin–orbit coupling. They hold for this slab and coverage, and the slab's size wasn't varied for this case."], "doubts": ["This takes an atom from a perfect terrace, and leaves its neighbour stranded beside the vacancy. On a real face that neighbour can move away, and atoms at steps and defects can leave first, which weren't calculated."], "reacting_bonds": {"mechanism_searched": "The reacting Si atom takes Cl from a neighbour to which it's bonded, and parts from all three of its neighbours.", "site_and_mechanism": "directly", "bonds_to_form": ["Si49–Cl76"], "bonds_to_break": ["Si52–Cl76", "Si49–Si41", "Si49–Si48", "Si49–Si52"]}, "outcome": "Two saddles were found on the path. The step's largest rise is from the surface before the step to the products apart. The path's end is barely a minimum, and would hardly last.", "values": [{"quantity": "barrier", "definition": "The energy of saddle 2 less that of the surface before the step. It's the path's largest rise from a minimum to a later saddle.", "eV": {"r²SCAN+rVV10": 4.73, "HSE06-D3(BJ)": 4.82, "rev-vdW-DF2": 3.97, "RPBE": 3.72}, "agreement": "The slab's 3 methods with dispersion span 0.85 eV, or 18% of r²SCAN+rVV10's value.", "zero_point_term_to_add_eV": {"r²SCAN+rVV10": -0.13}}, {"quantity": "reverse barrier", "definition": "The energy of saddle 2 less that of the path's end. It's the largest such rise on the way back from the path's end.", "eV": {"r²SCAN+rVV10": 0.03, "HSE06-D3(BJ)": -0.01, "rev-vdW-DF2": 0.01, "RPBE": 0.04}, "agreement": "The slab's 3 methods with dispersion lie on both sides of zero, and span 0.04 eV.", "zero_point_term_to_add_eV": {"r²SCAN+rVV10": -0.01}}, {"quantity": "largest rise", "definition": "Each method's own largest rise from one state to a later one, between the reactants and the products, among the states that it calculated. In r²SCAN+rVV10 it's from the surface before the step to the products apart.", "eV": {"r²SCAN+rVV10": 5.19, "HSE06-D3(BJ)": 5.45, "rev-vdW-DF2": 4.48, "RPBE": 3.72}, "agreement": "The slab's 3 methods with dispersion span 0.97 eV, or 19% of r²SCAN+rVV10's value.", "zero_point_term_to_add_eV": {"r²SCAN+rVV10": -0.13}}, {"quantity": "reaction energy", "definition": "The energy of the products apart less that of the surface before the step. It's negative where the step releases energy. The surface after is the lowest of 3 relaxed forms.", "eV": {"r²SCAN+rVV10": 5.19, "HSE06-D3(BJ)": 5.45, "rev-vdW-DF2": 4.48, "RPBE": 3.5}, "agreement": "The slab's 3 methods with dispersion agree on the sign, and span 0.97 eV, or 19% of r²SCAN+rVV10's value. RPBE, without dispersion, has the same sign as r²SCAN+rVV10.", "zero_point_term_to_add_eV": {"r²SCAN+rVV10": -0.13}}, {"quantity": "reaction energy before anything leaves", "definition": "The energy of the path's end less that of the surface before the step.", "eV": {"r²SCAN+rVV10": 4.7, "HSE06-D3(BJ)": 4.83, "rev-vdW-DF2": 3.97, "RPBE": 3.68}, "agreement": "The slab's 3 methods with dispersion agree on the sign, and span 0.86 eV, or 18% of r²SCAN+rVV10's value. RPBE, without dispersion, has the same sign as r²SCAN+rVV10.", "zero_point_term_to_add_eV": {"r²SCAN+rVV10": -0.12}}, {"quantity": "desorption energy of what leaves", "definition": "The energy of the products apart less that of the path's end. It includes the surface's relaxation afterwards, and no barrier to it was searched for.", "eV": {"r²SCAN+rVV10": 0.49, "HSE06-D3(BJ)": 0.63, "rev-vdW-DF2": 0.52, "RPBE": -0.18}, "agreement": "The slab's 3 methods with dispersion agree on the sign, and span 0.14 eV, or 29% of r²SCAN+rVV10's value. RPBE, without dispersion, has the opposite sign to r²SCAN+rVV10.", "zero_point_term_to_add_eV": {"r²SCAN+rVV10": -0.02}}], "rate_constants": {"about": "log₁₀ of rates in s⁻¹ over one saddle at one site, by harmonic transition-state theory. Each takes its method's energies, and r²SCAN+rVV10's quantum vibrations of the atoms that the zero-point terms cover, with those under 50 cm⁻¹ raised to that. The spread is that of the methods with dispersion. It isn't the whole error, since tunnelling, other paths, anharmonic motion and the other atoms' entropy are left out. None is given where a barrier is too low for the theory, or from a molecule that the method binds by under 3kT. They haven't been checked against measurements, and aren't rates of growth or etching.", "tables": [{"of": "From the surface before the step over saddle 2. The products lie above this saddle, so the whole step can be far slower.", "rates": [{"celsius": 25, "log10_per_second": {"r²SCAN+rVV10": -63.7, "HSE06-D3(BJ)": -65.2, "rev-vdW-DF2": -50.9, "RPBE": -46.7}, "spread_in_decades": 14.3}, {"celsius": 250, "log10_per_second": {"r²SCAN+rVV10": -29.6, "HSE06-D3(BJ)": -30.5, "rev-vdW-DF2": -22.4, "RPBE": -20.0}, "spread_in_decades": 8.1}, {"celsius": 600, "log10_per_second": {"r²SCAN+rVV10": -11.5, "HSE06-D3(BJ)": -12.0, "rev-vdW-DF2": -7.1, "RPBE": -5.7}, "spread_in_decades": 4.9}]}]}, "notes": ["A separate search over sites and conformers found no product of this equation alone that lies more than 0.05 eV below this path's."], "states": {"about": "All of these are r²SCAN+rVV10's, unless a key names another method. An atom's number is its place in the cell, and a bonded neighbour is any atom within about 1.3 times the sum of the covalent radii, which at a saddle can be a mere contact. Energies count from the surface before the step, with any arriving gas far away. An imaginary wavenumber is from DFT's curvature along a direction that the optimiser's model gave, so its size is roughly a lower limit. A slab's gap and edges are those of the whole thin slab at its k-points, surface states and underside included, so they aren't the material's own. Those points omit Γ, so they can overstate even the slab's gap, and serve only to compare states. Where a molecule has no bound empty level, its LUMO is a state of its box. The dipole is the whole cell's, and is positive where its positive end is on top. Bader's charges are left out where their basins were doubtful, and on a slab with covalent bonds between like atoms, where their signs can mislead. Hirshfeld's are on another scale, and are usually several times smaller. ", "in_order": [{"state": "the surface before the step", "is": "a minimum", "energy_eV": 0.0, "lengths_Å": {"Si49–Cl76": 3.66, "Si52–Cl76": 2.05, "Si49–Si41": 2.33, "Si49–Si48": 2.33, "Si49–Si52": 2.4}, "bonded_neighbours_Å": {"Si41": "Si50 2.33, Si49 2.33, Si37 2.34, Si34 2.34", "Si48": "Si49 2.33, Si56 2.33, Si36 2.34, Si33 2.34", "Si49": "Cl73 2.05, Si48 2.33, Si41 2.33, Si52 2.40", "Si52": "Cl76 2.05, Si43 2.33, Si44 2.33, Si49 2.40", "Cl76": "Si52 2.05"}, "hirshfeld_charges_e": {"Si41": -0.01, "Si48": -0.01, "Si49": 0.1, "Si52": 0.1, "Cl76": -0.08}, "gap_eV": {"r²SCAN+rVV10": 1.44, "HSE06-D3(BJ)": 1.89}, "band_edges_from_the_vacuum_eV": {"r²SCAN+rVV10": {"highest_filled": -6.03, "lowest_empty": -4.59}, "HSE06-D3(BJ)": {"highest_filled": -6.31, "lowest_empty": -4.42}}, "dipole_e_Å": -0.63}, {"state": "the path's start", "is": "a minimum", "energy_eV": 0.0, "lengths_Å": {"Si49–Cl76": 3.66, "Si52–Cl76": 2.06, "Si49–Si41": 2.33, "Si49–Si48": 2.33, "Si49–Si52": 2.4}}, {"state": "saddle 1", "is": "a saddle", "energy_eV": 2.92, "lengths_Å": {"Si49–Cl76": 2.08, "Si52–Cl76": 3.48, "Si49–Si41": 2.95, "Si49–Si48": 2.39, "Si49–Si52": 2.31}, "angles_deg": {"Si52–Cl76–Si49": 40, "Si41–Si49–Cl76": 157, "Si48–Si49–Cl76": 117, "Si52–Si49–Cl76": 105}, "bonded_neighbours_Å": {"Si41": "Si37 2.30, Si50 2.35, Si34 2.38, Si52 2.91", "Si48": "Si56 2.34, Si36 2.36, Si33 2.37, Si49 2.39", "Si49": "Cl73 2.06, Cl76 2.08, Si52 2.31, Si48 2.39", "Si52": "Si49 2.31, Si44 2.31, Si43 2.37, Si41 2.91", "Cl76": "Si49 2.08"}, "hirshfeld_charges_e": {"Si41": -0.04, "Si48": -0.01, "Si49": 0.16, "Si52": 0.09, "Cl76": -0.1}, "gap_eV": {"r²SCAN+rVV10": 0.9, "HSE06-D3(BJ)": 1.29}, "dipole_e_Å": -0.6}, {"state": "intermediate 1", "is": "a minimum", "energy_eV": 2.89, "lengths_Å": {"Si49–Cl76": 2.05, "Si52–Cl76": 3.64, "Si49–Si41": 3.15, "Si49–Si48": 2.43, "Si49–Si52": 2.3}, "other_bonds_since_the_reactants": "Si41–Si52 formed"}, {"state": "saddle 2", "is": "a saddle", "energy_eV": 4.73, "lengths_Å": {"Si49–Cl76": 2.1, "Si52–Cl76": 3.46, "Si49–Si41": 3.99, "Si49–Si48": 3.64, "Si49–Si52": 3.24}, "angles_deg": {"Si52–Cl76–Si49": 66, "Si41–Si49–Cl76": 124, "Si48–Si49–Cl76": 124, "Si52–Si49–Cl76": 78}, "bonded_neighbours_Å": {"Si41": "Si37 2.35, Si34 2.38, Si50 2.46, Si48 2.77", "Si48": "Si36 2.36, Si33 2.36, Si56 2.46, Si41 2.77", "Si49": "Cl73 2.08, Cl76 2.10", "Si52": "Si44 2.32, Si43 2.36", "Cl76": "Si49 2.10"}, "hirshfeld_charges_e": {"Si41": 0.01, "Si48": 0.01, "Si49": 0.21, "Si52": 0.08, "Cl76": -0.12}, "gap_eV": {"r²SCAN+rVV10": 0.84, "HSE06-D3(BJ)": 1.23}, "dipole_e_Å": -0.66}, {"state": "the path's end", "is": "a minimum", "energy_eV": 4.7, "lengths_Å": {"Si49–Cl76": 2.09, "Si52–Cl76": 3.66, "Si49–Si41": 4.33, "Si49–Si48": 3.82, "Si49–Si52": 3.93}, "bonded_neighbours_Å": {"Si41": "Si37 2.35, Si34 2.37, Si50 2.46, Si48 2.75", "Si48": "Si36 2.36, Si33 2.37, Si56 2.46, Si41 2.75", "Si49": "Cl73 2.08, Cl76 2.09", "Si52": "Si44 2.34, Si43 2.34", "Cl76": "Si49 2.09"}, "hirshfeld_charges_e": {"Si41": 0.02, "Si48": 0.01, "Si49": 0.2, "Si52": 0.08, "Cl76": -0.13}, "gap_eV": {"r²SCAN+rVV10": 0.87, "HSE06-D3(BJ)": 1.28}, "dipole_e_Å": -0.71, "other_bonds_since_the_reactants": "Si41–Si48 formed"}, {"state": "the surface after the step", "is": "a minimum", "bonded_neighbours_Å": {"Si41": "Si37 2.35, Si34 2.37, Si50 2.46, Si48 2.81", "Si48": "Si36 2.35, Si33 2.37, Si56 2.46, Si41 2.81", "Si52": "Si44 2.34, Si43 2.34"}, "hirshfeld_charges_e": {"Si41": 0.02, "Si48": 0.02, "Si52": 0.08}, "gap_eV": {"r²SCAN+rVV10": 0.91, "HSE06-D3(BJ)": 1.32}, "band_edges_from_the_vacuum_eV": {"r²SCAN+rVV10": {"highest_filled": -6.0, "lowest_empty": -5.09}, "HSE06-D3(BJ)": {"highest_filled": -6.28, "lowest_empty": -4.96}}, "dipole_e_Å": -0.57, "other_bonds_since_the_reactants": "Si41–Si48 formed"}, {"state": "the leaving gas", "is": "a molecule of SiCl₂", "lengths_Å": {"Si49–Cl76": 2.08}, "bonded_neighbours_Å": {"Si49": "Cl76 2.08, Cl73 2.08", "Cl76": "Si49 2.08"}, "hirshfeld_charges_e": {"Si49": 0.26, "Cl76": -0.13}, "homo_lumo_gap_eV": {"r²SCAN+rVV10": 3.3, "HSE06-D3(BJ)": 4.12}}]}, "structures": {"about": "Positions in Å of the reacting groups and the atoms that hold them, with the vacuum along +z. The minima and saddles are r²SCAN+rVV10's. The slab is periodic in its plane, so two bonded atoms may be printed a cell apart.", "the path's start": "Si33 0.00 5.33 12.52; Si34 2.66 7.99 12.52; Si36 2.66 2.66 12.32; Si37 5.33 5.33 12.32; Si41 4.05 6.60 13.80; Si43 3.94 1.39 13.80; Si44 6.60 4.05 13.80; Si48 1.39 3.94 13.80; Si49 3.14 4.85 15.04; Si50 5.81 7.51 15.04; Si52 4.85 3.15 15.04; Si56 0.48 2.18 15.04; Cl73 2.65 5.34 16.97; Cl76 5.35 2.65 16.97", "saddle 1": "Si33 0.01 5.34 12.59; Si34 2.69 7.90 12.58; Si36 2.60 2.74 12.35; Si37 5.41 5.34 12.22; Si41 4.01 6.31 13.77; Si43 3.92 1.53 13.82; Si44 6.72 4.13 13.77; Si48 1.32 3.91 13.95; Si49 2.80 4.48 15.74; Si50 5.71 7.40 14.98; Si52 4.65 3.62 14.66; Si56 0.32 2.09 15.03; Cl73 2.41 6.37 16.46; Cl76 2.65 3.38 17.49", "saddle 2": "Si33 0.02 5.37 12.52; Si34 2.64 7.94 12.53; Si36 2.69 2.75 12.32; Si37 5.27 5.26 12.31; Si41 3.71 6.21 13.78; Si43 4.04 1.49 13.81; Si44 6.63 3.95 13.75; Si48 1.70 4.30 13.80; Si49 2.74 4.55 17.28; Si50 5.56 7.27 15.00; Si52 4.67 3.49 14.90; Si56 0.68 2.40 14.99; Cl73 2.16 5.74 18.89; Cl76 3.92 3.13 18.27", "the path's end": "Si33 0.03 5.37 12.54; Si34 2.63 7.96 12.53; Si36 2.71 2.74 12.33; Si37 5.26 5.28 12.32; Si41 3.69 6.25 13.78; Si43 4.05 1.44 13.78; Si44 6.57 3.94 13.77; Si48 1.74 4.31 13.80; Si49 2.11 4.88 17.56; Si50 5.56 7.28 15.00; Si52 4.63 3.38 14.95; Si56 0.70 2.41 14.97; Cl73 1.02 5.45 19.24; Cl76 3.50 3.57 18.42"}, "run_times": ["r²SCAN+rVV10 relaxation in VASP, with the learned potential PET-MAD choosing the steps (80 atoms): 599 s on 16 vCPUs (AMD EPYC).", "r²SCAN+rVV10 single point in VASP, after a rough start in RPBE, 13 runs (77 to 80 atoms): 264 to 1,820 s each on 32 vCPUs (AMD EPYC, Intel Xeon).", "search for the step's paths with the learned potential PET-MAD and D3(BJ) (80 atoms): 2,578 s on 16 vCPUs (AMD EPYC).", "starts for a second search with the learned potential PET-MAD and D3(BJ) (80 atoms): 157 s on 8 vCPUs (Intel Xeon).", "searches for saddles and their ends with a learned potential, and not DFT (80 atoms): 39 s on one shared H100.", "single points on a second search's paths with the learned potential PET-MAD and D3(BJ) (80 atoms): 99 s on 4 vCPUs (AMD EPYC).", "r²SCAN+rVV10 relaxation in VASP, with the learned potential PET-MAD choosing the steps, 6 runs (77 to 80 atoms): 253 to 630 s each on 32 vCPUs (AMD EPYC).", "r²SCAN+rVV10 search for saddles and their ends in VASP, with the learned potential PET-MAD choosing the steps (80 atoms): 32,018 s on 32 vCPUs (AMD EPYC).", "search for the lowest product with the learned potential PET-MAD and D3(BJ) (80 atoms): 156 s on 16 vCPUs (AMD EPYC).", "first guesses at the step's saddles with the learned potential PET-MAD and D3(BJ) (80 atoms): 279 s on 16 vCPUs (AMD EPYC).", "relaxations with a learned potential, and not DFT (77 atoms): 7 s on one shared H100.", "checks of the proposed structures with the learned potential PET-MAD and D3(BJ) (80 atoms): 22 s on 8 vCPUs (Intel Xeon).", "r²SCAN+rVV10 relaxation of a molecule in VASP, with the learned potential PET-MAD choosing the steps (3 atoms): 78 s on 8 vCPUs (AMD EPYC).", "r²SCAN+rVV10 single point of a molecule in VASP, after a rough start in RPBE (3 atoms): 188 s on 8 vCPUs (AMD EPYC).", "rev-vdW-DF2 single point of a molecule in VASP, after a rough start in RPBE (3 atoms): 97 s on 8 vCPUs (AMD EPYC).", "RPBE single point of a molecule in VASP, after a rough start in RPBE (3 atoms): 47 s on 8 vCPUs (AMD EPYC).", "HSE06-D3(BJ) single point of a molecule in VASP, after a rough start in RPBE (3 atoms): 28 s on 8 vCPUs (AMD EPYC).", "rev-vdW-DF2 single point in VASP, after a rough start in RPBE, 5 runs (77 to 80 atoms): 266 to 629 s each on 16 vCPUs (AMD EPYC, Intel Xeon).", "RPBE single point in VASP, after a rough start in RPBE, 5 runs (77 to 80 atoms): 146 to 333 s each on 16 vCPUs (AMD EPYC, Intel Xeon).", "HSE06-D3(BJ) single point in VASP, after a rough start in RPBE, 5 runs (77 to 80 atoms): 478 to 1,086 s each on 32 vCPUs (AMD EPYC).", "r²SCAN+rVV10 force constants by finite differences in VASP, 5 runs (77 to 80 atoms): 3,985 to 5,989 s each on 32 vCPUs (AMD EPYC, Intel Xeon).", "r²SCAN+rVV10 force constants by finite differences in VASP (3 atoms): 466 s on 8 vCPUs (AMD EPYC)."]}